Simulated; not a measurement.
{"conductor": "Al (fcc)", "boundary": "Σ41 (443)[1-10] symmetric tilt boundary", "disorientation_deg": 55.9, "series": ["The resistance of grain boundaries in Al (fcc): symmetric tilt about [1-10]", "The resistance of the Σ41 (443)[1-10] symmetric tilt boundary in cubic conductors"], "method": "Landauer transmission at zero bias between two semi-infinite perfect crystals, from plane-wave PAW DFT in our DFT code, in r²SCAN, PBEsol and LAK (the meta-GGA of Lebeda, Aschebrock and Kümmel), all on one structure. The junction's potential comes from a slab of 162 atoms, with about 15 Å or more of each crystal, k-points that span 38 Å or more, a Gaussian smearing of 0.1 eV and no search for lower electronic states. Each crystal's potential comes from a bulk run of its own. The plane waves fade out smoothly around 300 eV in r²SCAN, 300 eV in PBEsol and 570 eV in LAK. The conductance per area, G, is averaged over the electrons' energies at 300 K, with the atoms at rest, and is summed over 474 inequivalent k-points in r²SCAN, which the program refined. With G₁ and G₂ the perfect crystals' ballistic conductances, the specific resistance is 1/G − (1/G₁ + 1/G₂)/2, a formula that takes the arriving electrons' directions to be randomised. 1 fΩ m² is 10⁻¹⁵ Ω m². In r²SCAN, PBEsol and LAK we left out the program's second self-consistent run, at 300 K and on refined k-points.", "structure_found_by": "The clean boundary is flat, ordered and at 0 K. 844 trials on interatomic potentials, ranked by the learned potential PET-MAD, proposed its forms. r²SCAN relaxed the best in a periodic bicrystal, whose boundaries are about 15 Å apart, and this is the lowest that ended soundly, or the simplest that ties with it. It was then set between two perfect crystals at r²SCAN's lattice, which were held at the offset of that bicrystal's grains, and r²SCAN relaxed the 21 Å between them again, in a slab with about 7 Å or more of each.", "tests": "On 15 ordered grain boundaries in 11 conductors, 25 Å of each crystal in the slab changed the resistance by at most 0.5%. Relaxing a region about 10 Å thicker around each of those boundaries changed its resistance by at most 2%. As a second code, SIESTA with TBtrans repeated 200 of our smaller ordered boundaries in PBEsol, on the same structures and by the same formula. Of those, 95 had a guest, and 183 were drawn at random. It gave no result on 2 more. Our DFT code's whole resistance differed from SIESTA's by a median 1.3%, and by at most 20%.", "lab_check": "This method missed its lab check. As a share of what measured polycrystals show for each boundary crossed, which is itself uncertain by up to twofold, the median resistance of clean coincidence boundaries was about 90% in Al, 20% in Cu and 20% in Ni. Against less certain measurements it was about 50% in Au and 80% in Mo. Aluminium's coherent twin resisted 9 times as much as in its one measurement, in each of two programs. Earlier studies by this method missed too, as real boundaries in bulk metals resisted more than the calculated ones.", "results": {"r²SCAN": {"specific_resistance_fOhm_m2": 0.331, "conductance_per_fOhm_m2": 0.9536, "perfect_crystal's_ballistic_conductance_per_fOhm_m2": 1.39, "percent_of_channels_reflected": 31.5, "program's_estimate_of_the_k_sum's_error_in_the_conductance_percent": 0.6}, "PBEsol": {"specific_resistance_fOhm_m2": 0.28, "conductance_per_fOhm_m2": 1.041, "perfect_crystal's_ballistic_conductance_per_fOhm_m2": 1.47, "percent_of_channels_reflected": 29.2, "program's_estimate_of_the_k_sum's_error_in_the_conductance_percent": 0.7}, "LAK": {"specific_resistance_fOhm_m2": 0.344, "conductance_per_fOhm_m2": 0.9294, "perfect_crystal's_ballistic_conductance_per_fOhm_m2": 1.37, "percent_of_channels_reflected": 32.0, "program's_estimate_of_the_k_sum's_error_in_the_conductance_percent": 0.7}}, "range_across_methods_as_percent_of_their_mean": 20.0, "resistivity_that_one_such_boundary_across_a_line_every_10_nm_would_add_uOhm_cm": {"r²SCAN": 3.31, "PBEsol": 2.8, "LAK": 3.44}, "copper_calculated_likewise": {"boundary": "Σ41 (443)[1-10] symmetric tilt boundary", "specific_resistance_fOhm_m2": {"r²SCAN": 0.14, "PBEsol": 0.14, "LAK": 0.143}, "this_boundary's_over_that": {"r²SCAN": 2.4, "PBEsol": 2.0, "LAK": 2.4}}, "the_boundary": {"about": "In r²SCAN, for the clean boundary in the periodic bicrystal. A bond joins atoms within 3.41 Å. An atom is disturbed if its neighbours lie, as a root mean square, over a tenth of the shortest bond from their places in either grain.", "lattice_constants_A": [3.995, 3.995, 3.995], "energy_J_m2": 0.496, "excess_volume_A3_per_A2": 0.28, "repeat's_area_A2": 51.1, "the_boundary's_plane_is": "a glide plane", "disturbed_atoms_per_nm2": 27.4, "net_bonds_missing_per_nm2": 11.7, "shortest_distances_A": {"bicrystal": {"Al–Al": 2.64}, "bulk": {"Al–Al": 2.82}}}, "its_electrons": {"method": "r²SCAN", "percent_reflected_at_0.15_eV_below_the_Fermi_level_at_it_and_0.15_eV_above": [31, 32, 30]}, "structure": {"repeat_in_the_plane_A": [[2.8246, 0.0, 0.0], [0.0, 18.0866, 0.0]], "lower_crystal": {"fills_the_heights_below_A": 4.196, "vectors_A": [[-2.8246, 0.0, 0.0], [0.0, -18.0866, 0.0], [1.4123, 2.4262, 0.3119]], "atoms_A": [["Al", 1.412, 12.352, 7.159]]}, "atoms_between_A": [["Al", 0.0, 8.605, 4.352], ["Al", 1.412, 11.034, 4.67], ["Al", 0.0, 13.459, 4.98], ["Al", 1.412, 15.893, 5.291], ["Al", 0.0, 0.232, 5.604], ["Al", 1.412, 2.648, 5.938], ["Al", 0.0, 5.076, 6.234], ["Al", 1.412, 7.507, 6.534], ["Al", 0.0, 9.937, 6.842], ["Al", 1.412, 12.366, 7.157], ["Al", 0.0, 14.811, 7.467], ["Al", 1.412, 17.246, 7.787], ["Al", 0.0, 1.544, 8.154], ["Al", 1.412, 3.976, 8.429], ["Al", 0.0, 6.422, 8.719], ["Al", 1.412, 8.855, 9.027], ["Al", 0.0, 11.255, 9.329], ["Al", 1.412, 13.71, 9.614], ["Al", 0.0, 16.179, 9.934], ["Al", 1.412, 0.436, 10.435], ["Al", 0.0, 2.87, 10.614], ["Al", 1.412, 5.351, 10.872], ["Al", 0.0, 7.787, 11.203], ["Al", 1.412, 10.15, 11.597], ["Al", 0.0, 12.581, 11.742], ["Al", 1.412, 15.127, 12.036], ["Al", 0.0, 17.413, 12.837], ["Al", 1.412, 1.784, 12.898], ["Al", 0.0, 4.262, 12.988], ["Al", 1.412, 6.813, 13.365], ["Al", 0.0, 9.138, 13.96], ["Al", 1.412, 11.572, 14.017], ["Al", 0.0, 13.993, 14.037], ["Al", 1.412, 4.949, 15.225], ["Al", 0.0, 2.528, 15.244], ["Al", 1.412, 0.095, 15.301], ["Al", 0.0, 15.857, 15.897], ["Al", 1.412, 13.305, 16.273], ["Al", 0.0, 10.827, 16.363], ["Al", 1.412, 8.37, 16.424], ["Al", 0.0, 6.084, 17.225], ["Al", 1.412, 3.538, 17.519], ["Al", 0.0, 1.107, 17.665], ["Al", 1.412, 16.831, 18.058], ["Al", 0.0, 14.394, 18.39], ["Al", 1.412, 11.913, 18.647], ["Al", 0.0, 9.479, 18.827], ["Al", 1.412, 7.135, 19.328], ["Al", 0.0, 4.667, 19.647], ["Al", 1.412, 2.212, 19.932], ["Al", 0.0, 17.898, 20.235], ["Al", 1.412, 15.465, 20.543], ["Al", 0.0, 13.019, 20.832], ["Al", 1.412, 10.587, 21.108], ["Al", 0.0, 8.203, 21.475], ["Al", 1.412, 5.767, 21.794], ["Al", 0.0, 3.323, 22.104], ["Al", 1.412, 0.893, 22.42], ["Al", 0.0, 16.551, 22.727], ["Al", 1.412, 14.12, 23.027], ["Al", 0.0, 11.691, 23.323], ["Al", 1.412, 9.276, 23.657], ["Al", 0.0, 6.849, 23.971], ["Al", 1.412, 4.415, 24.282], ["Al", 0.0, 1.99, 24.592], ["Al", 1.412, 17.649, 24.909]], "upper_crystal": {"fills_the_heights_above_A": 25.065, "vectors_A": [[2.8246, 0.0, 0.0], [0.0, 18.0866, 0.0], [-1.4123, -2.4262, 0.3119]], "atoms_A": [["Al", 1.412, 5.735, 21.79]]}}, "run_times": ["r²SCAN relaxation between two leads, in our DFT code (110 atoms): 9 s on one H100.", "r²SCAN transmission in our DFT code (162 atoms): 68 s on one H100.", "PBEsol transmission in our DFT code (162 atoms): 67 s on one H100.", "LAK transmission in our DFT code (162 atoms): 76 s on one H100."]}